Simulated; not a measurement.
{"formula": "NaLi2InCl6", "space_group": "R3", "property": "band gap", "method": {"name": "HSE06, without phonons or spin–orbit coupling, but for the values that name the coupling", "program": "dft"}, "notes": ["HSE06's band edges were sought on its k-mesh, at points where the ground state's bands lie at or near their edges, and where its own levels pointed to a narrower gap. So a place that symmetry doesn't fix is usually taken from those bands, and is only rough.", "Coordinates of k are in the reciprocal axes of the conventional cell."], "values": {"band_gap_eV": 5.12, "gap_type": "indirect", "valence_top_at": "near k = (0.28, −0.11, 0.16)", "conduction_bottom_at": "Γ", "least_direct_gap_eV": 5.15, "least_direct_gap_at": "Γ", "band_gap_with_spin_orbit_eV": 5.1}, "structure": {"cell": {"a": 6.516, "c": 18.01}, "sites": [["Na", "3a", 0, 0, 0], ["Li", "3a", 0, 0, 0.1976], ["Li", "3a", 0, 0, 0.7035], ["In", "3a", 0, 0, 0.5102], ["Cl", "9b", 0.003, 0.3429, 0.7713], ["Cl", "9b", 0.045, 0.6955, 0.2659]], "relaxed_in": "r²SCAN", "starting_structure": "a calculated one from the Alexandria database"}, "ground_state": {"method": "r²SCAN", "program": "dft", "energy_above_hull_meV_per_atom": 10, "band_gap_eV": 4.33, "magnetic_order": "none"}, "notes_on_the_results": {"notes": ["At their nearest, the two edges' k-points lie 0.28 Å⁻¹ apart.", "The gap with spin–orbit coupling is HSE06's, less the 0.02 eV that the coupling takes from the gap in r²SCAN on this structure."], "on_the_method": {"known_error": "In our tests on ten ionic halides to which it gave 4 to 6 eV, HSE06 was 1.1 to 2.6 eV narrower than the measured band gap."}}, "run_times": {"this_property": ["HSE06 single point with band energies (10 atoms, 25 k-points, bands at 4 k-points): 32 s on 16 vCPUs (Intel Xeon).", "r²SCAN+SOC single point with band energies (10 atoms, 50 k-points, with a search for the band edges over many further k-points): 10 s on 16 vCPUs (AMD EPYC).", "Together these used 11 vCPU-minutes.", "Of these, the runs added for a study of the band edges with spin–orbit coupling (methods run: r²SCAN+SOC) used 2.7 vCPU-minutes.", "A calculation may also rest on runs that weren't added for it."]}}